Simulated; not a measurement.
{"formula": "Hf4AuGaC2", "space_group": "P-6m2", "property": "plasma frequency and Fermi velocity", "method": {"name": "r²SCAN", "program": "The DFT code and BoltzTraP2 26.3.1", "known_error": "In our tests on 28 metals, its plasma frequencies missed the measured ones by 13% in the median and were mostly too high, most of all in the magnets Fe and FeSn, at 1.7 and 2.6 times the measured."}, "notes": ["BoltzTraP2 interpolated the bands from 1960 irreducible k-points. The sums over the Fermi surface are at 300 K, without spin–orbit coupling. The plasma frequency is Drude's, unscreened. All electrons are taken to have one mean free path λ, which isn't calculated. Correlations that make electrons heavier are left out."], "values": {"plasma_frequency_eV": 4.11, "rms_fermi_velocity_1e5_m_per_s": 4.23, "resistivity_times_mean_free_path_1e-16_ohm_m2": 13.7, "lowest_plasma_frequency_eV": 2.44, "highest_plasma_frequency_eV": 4.72, "resistivity_times_mean_free_path_along_best_axis_1e-16_ohm_m2": 10.5, "resistivity_times_mean_free_path_along_worst_axis_1e-16_ohm_m2": 33.3}, "structure": {"cell": {"a": 3.279, "c": 13.985}, "sites": [["Hf", "2g", 0, 0, 0.3408], ["Hf", "2h", "1/3", "2/3", 0.1598], ["Au", "1a", 0, 0, 0], ["Ga", "1d", "1/3", "2/3", 0.5], ["C", "2i", "2/3", "1/3", 0.2519]], "relaxed_in": "r²SCAN", "starting_structure": "a calculated one from the Open Quantum Materials Database"}, "ground_state": {"method": "r²SCAN", "program": "dft", "energy_above_hull_meV_per_atom": 51, "magnetic_order": "none"}, "notes_on_the_results": {"notes": ["The plasma frequency is 4.72 eV in the ab plane and 2.44 along c, with a root mean square of 4.11. On their own k-mesh, these sums have 0.59 states per eV and atom at the Fermi level.", "The resistivity times λ is 10.5 × 10⁻¹⁶ Ω m² in the ab plane and 33.3 along c, with a harmonic mean of 13.7."]}, "run_times": {"this_property": ["r²SCAN single point with band energies, 2 runs (8 atoms, 432 k-points): 24 s (bands at 72 k-points) and 32 s (bands at 132 k-points) on 4 vCPUs (AMD EPYC).", "r²SCAN single point with band energies, 7 runs (8 atoms, 432 k-points): from 18 s (bands at 320 k-points) to 53 s (bands at 1,960 k-points) on 16 vCPUs (AMD EPYC), summing to 3.1 min.", "BoltzTraP2, band interpolation and Boltzmann transport, 5 runs (8 atoms, 5 bands): from 3 s (72 irreducible k-points) to 43 s (1,960 irreducible k-points) on 4 vCPUs (AMD EPYC), summing to 67 s.", "Together these used 59 vCPU-minutes."]}}